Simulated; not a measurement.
{"formula": "CrMnPd4Ga2", "space_group": "P4/mmm", "property": "magnetocrystalline anisotropy and orbital moments", "method": {"name": "r²SCAN with spin–orbit coupling, in the projected form, by second variation, summed by tetrahedra", "program": "dft", "known_error": "On 20 ferromagnetic metals in our tests, given their measured structures and orders, it had the measured easy direction for 16 and the anisotropy constant within a factor of two for 10, but another order can reverse its sign. r²SCAN has no unique form for spins that can tilt. On 60 random magnets with small cells, in the DFT code but with smearing, older PAW data and coarser k-meshes, the spin–orbit part in its multicollinear form, which we trust less, differed from the projected form's by a median of 21%, and had the other sign for 6. In the projected form, second variation came within 10% of self-consistent runs for 56 of the 58 of those that had both."}, "notes": ["In the calculated order, spins are parallel out to 4.05 Å, and opposed in all of the Cr–Mn pairs at 4.57 Å and in none of the Cr–Cr pairs at 5.72 Å. The real crystal's pattern can be another.", "The anisotropy is for 0 K, and includes the dipolar energy. We haven't tested the orbital moments against measurements.", "An element's sites are numbered as they come in the structure.", "The remaining notes are on the crystal's structure and ground state.", "r²SCAN puts the magnetic metals Cr, Fe and Co too low in energy beside many of their compounds, so one that has been made can seem unstable, most of all where that element is among its competing phases.", "r²SCAN can give a metal moments that are too large, or that the real one lacks, and can choose the wrong order."], "caution": "The crystal's structure or ground state is in some doubt; see the notes after the results.", "structure": {"cell": {"a": 4.045, "c": 7.129}, "sites": [["Cr", "1a", 0, 0, 0], ["Mn", "1d", 0.5, 0.5, 0.5], ["Pd", "4i", 0, 0.5, 0.2534], ["Ga", "1b", 0, 0, 0.5], ["Ga", "1c", 0.5, 0.5, 0]], "relaxed_in": "r²SCAN", "starting_structure": "a calculated one from the Open Quantum Materials Database"}, "values": {"anisotropy_constant_MJ_per_m3": 0.32, "anisotropy_energy_meV_per_magnetic_atom": 0.12, "easy_axis": "c", "direction_is_clear_of_the_k_point_error": true, "orbital_moments_μB": {"spins along c": {"Cr": -0.001, "Mn": 0.015, "Pd": 0.002}, "spins along a": {"Cr": -0.004, "Mn": 0.013, "Pd": 0.003}}}, "ground_state": {"method": "r²SCAN", "program": "dft", "energy_above_hull_meV_per_atom": 25, "magnetic_order": "ferrimagnetic"}, "notes_on_the_results": {"notes": ["Spin–orbit coupling is added to the collinear state by second variation. In r²SCAN the spin moments within atomic spheres are Cr −3.55, Mn 4.10, Ga1 −0.05, Ga2 0.05 μB. The magnetic atoms are taken to be those of Cr and Mn.", "The easy axis is c. Spins at right angles to it, along a, cost 0.116 meV per magnetic atom more, so K = 0.317 MJ/m³, to within about 0.028 from the k-points and how they are summed.", "In meV per magnetic atom, the energy along a less that along c is made of +0.174 from spin–orbit coupling in second variation with smearing, +0.011 from removing the smearing and −0.069 from the dipolar fields between the atoms (without a sample's shape). Half the change in each element's spin–orbit energy is Cr −0.054, Mn −0.006, Pd +0.263, Ga −0.026. That splits what two elements cause together equally between them, and would add up to the first part if second order were exact.", "Orbital moments are means over a site's atoms, projected on orthogonalised (Löwdin) atomic orbitals, in second variation, and positive where parallel to the atom's spin.", "The dipolar part is summed over the spin density of the run without spin–orbit coupling. It leaves out each atom's field on itself, taking an atom to be all the points that lie nearest to it.", "In its projected form, r²SCAN sees the spin density only along the direction that is being tested, so a tilt of the spins away from that direction has no exchange field.", "The finest k-mesh has 3,456 points. The directions' energies are summed on it by tetrahedra, which have no smearing but converge more slowly with the k-mesh. The density, the spin and orbital moments and the elements' shares have a Gaussian smearing of 0.1 eV. The PAW data and the cutoff, of 528 eV, are the defaults of the DFT code.", "The remaining notes are on the crystal's structure and ground state.", "The crystal's relaxation moved far from the starting structure."]}, "run_times": {"this_property": ["r²SCAN single point (8 atoms, 432 k-points, spin-polarised): 16 s on 4 vCPUs (Intel Xeon).", "NumPy and SciPy, dipolar sum over the spin density: 3 s on 4 vCPUs (Intel Xeon).", "r²SCAN single point with force-theorem magnetic anisotropy, continued from the converged state (8 atoms, 432 k-points, 3,456-point k-mesh for the non-self-consistent bands, spin-polarised): 2.8 min on 4 vCPUs (Intel Xeon).", "Together these used 13 vCPU-minutes."]}}